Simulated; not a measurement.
{"formula": "EuIn2As2", "space_group": "P6_3/mmc", "property": "relaxed structure and formation energy", "method": {"name": "r²SCAN+rVV10", "program": "dft", "known_error": "On compounds with a large volume per atom in our tests, it missed measured formation enthalpies by 0.06 eV per atom and volumes by 1.7% on average. Its competing phases and elements may have used one too. Put on one zero, their energies agreed within 0.13 meV per atom in nine of ten, but about one magnetic run in fifty ended in another state."}, "notes": ["A learned potential took the relaxation's first steps, and DFT finished it. No distortion of lower symmetry was looked for, except any that an order of spins or orbitals brings, so the crystal may be unstable against one.", "The hull is built from a list of measured and predicted phases of these elements, in the same method. Most of those were relaxed by a learned potential and then loosely by DFT, which in a few left the potential's cell as it was.", "The states at the Fermi level are averaged over about 0.1 eV.", "Our list of phases has no other structure of this formula, so none was compared.", "r²SCAN can make the volume of a compound of divalent Eu 5% too small."], "caution": "Some of these results are doubtful; see the notes after them.", "values": {"formation_energy_eV_per_atom": -0.795, "energy_above_hull_meV_per_atom": 0, "cohesive_energy_eV_per_atom": 3.56, "band_gap_eV": 0.0, "states_at_fermi_level_per_eV_per_atom": 0.02, "unenhanced_sommerfeld_coefficient_mJ_per_K2_per_mol_of_atoms": 0.05, "density_g_per_cm3": 6.45, "volume_Å3_per_atom": 27.35, "magnetic_order": "ferromagnetic", "kind_of_order_is_decided_in_this_method": false, "net_moment_μB_per_formula_unit": 7.0, "dimensions_of_bonding": 3, "is_polar": false, "nearest_neighbours_Å": {"In–As": 2.71, "Eu–As": 3.07}, "neighbours": {"Eu": "6 As at 3.07 Å [EuAs₆ octahedron, angles 87 to 93°]", "In": "3 As at 2.71 Å and 1 In at 2.78 Å [InAs₃, with angles of 102°]", "As": "3 In at 2.71 Å and 3 Eu at 3.07 Å"}, "shortest_distances_of_other_pairs_Å": {"Eu–In": 3.9}, "lowest_mixture_of_other_formulas": [{"formula": "EuInAs", "space_group": "P4/nmm", "share_of_atoms": 0.6, "formation_energy_eV_per_atom": -1.006, "structure_is_from": "Alexandria"}, {"formula": "InAs", "space_group": "F-43m", "share_of_atoms": 0.4, "formation_energy_eV_per_atom": -0.36, "structure_is_from": "the Materials Project"}], "energy_above_that_mixture_meV_per_atom": -48}, "measured": ["Measured at 90 K: a = 4.207 Å and c = 17.889 Å (Goforth et al., Inorganic Chemistry, 2008; COD 4306483). The relaxed volume is 0.2% smaller. In the measured cell, the relaxed fractional coordinates put every atom within 0.04 Å of its measured place.", "The measured magnetic order is antiferromagnetic, in a broken-helix pattern, at 6 K, by neutron diffraction, on a single crystal (Riberolles et al., Nature Communications, 2021).", "The measured Néel temperature is 17.6 K, by neutron diffraction, on a single crystal (Riberolles et al., arXiv:2007.12758, 2020).", "The measured direction of the moments is in the basal plane, at 6 K, by neutron diffraction, on a single crystal (Riberolles et al., Nature Communications, 2021).", "The measured Weiss temperature is 18.6 K, a mean over directions, from a Curie–Weiss fit to susceptibility, on a single crystal (Riberolles et al., arXiv:2007.12758, 2020).", "The measured effective moment of the f ion is 8.05 μB, a mean over directions, from a Curie–Weiss fit to susceptibility, on a single crystal (Riberolles et al., arXiv:2007.12758, 2020).", "The measured heat capacity is 24.56 J/(K·mol of atoms), near room temperature, by relaxation calorimetry (Toliński and Kaczorowski, SciPost Physics Proceedings, 2023).", "The measured hyperfine field of its Eu atoms is 26.46 T, at 5 K, by Eu Mössbauer spectroscopy (Riberolles et al., arXiv:2007.12758, 2020).", "A real order can be non-collinear, or repeat over a longer distance than any of the few arrangements that are calculated.", "Measured on Eu(InAs)2 (P63/mmc): band gap 0.1 eV (doped, infrared interband onset).", "Measured: density 6.438 g/cm³ (hexagonal, single crystal, 90 K, calculated from X-ray cell).", "Measured: saturation moment per atom 1.38 μB (single crystal, in a saturating field, 2 K, magnetization isotherm).", "Measured: volume 27.42 Å³/atom (90 K, diffraction)."], "structure": {"cell": {"a": 4.216, "c": 17.769}, "sites": [["Eu", "2a", 0, 0, 0], ["In", "4f", "1/3", "2/3", 0.1718], ["As", "4f", "1/3", "2/3", 0.6053]], "relaxed_in": "r²SCAN+rVV10", "before_relaxation": {"source": "a measured one from the Crystallography Open Database", "space_group": "P6_3/mmc", "cell": {"a": 4.207, "c": 17.889}, "sites": [["Eu", "2a", 0, 0, 0], ["In", "4f", "1/3", "2/3", 0.1727], ["As", "4f", "1/3", "2/3", 0.6075]]}}, "notes_on_the_results": {"notes": ["The formation energy is relative to distorted bcc Eu (antiferromagnetic in r²SCAN+rVV10), fcc In and grey As.", "The relaxed crystal is itself among the listed phases, one from the Materials Project, and the Materials Project or the COD lists a sample in its space group.", "The magnetic order is undecided, since the lowest states are too close to rank with confidence.", "It has no gap, as the valence and conduction bands overlap, by at least 0.34 eV. r²SCAN puts europium's filled 4f states too high, which often closes a gap, and then makes its magnetic order unreliable. In that functional the crystal's electrons nearly fill whole bands, so the real one may well be a semiconductor.", "r²SCAN+rVV10 can choose the wrong magnetic order in a metal."]}, "run_times": {"relaxation_and_ground_state": ["r²SCAN+rVV10 single point (10 atoms, 54 k-points, spin-polarised): 15 s on 4 vCPUs (AMD EPYC).", "r²SCAN+rVV10 single point, 14 runs (spin-polarised): from 10 s (10 atoms, 300 k-points, light settings) to 60 s (40 atoms, 108 k-points, light settings) on 16 vCPUs (AMD EPYC), summing to 6.1 min.", "r²SCAN+rVV10 relaxation (10 atoms, 243 k-points, spin-polarised, 7 steps): 20 s on 16 vCPUs (AMD EPYC).", "r²SCAN+rVV10 single point with band energies, 4 runs (10 atoms, 576 k-points, spin-polarised): from 20 s (bands at 20 k-points) to 2.1 min (bands at 245 k-points) on 16 vCPUs, summing to 3.1 min.", "Together these used 2.6 vCPU-hours."]}}